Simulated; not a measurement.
{"material": "amorphous Ge₃₉Sb₂₇Te₃₄", "family": "infrared chalcogenide glasses", "design": {"base": "Te", "second": "Ge", "second_percent": 39, "third": "Sb", "third_percent": 27, "fourth": null, "fourth_percent": 0}, "nominal_atomic_percent": {"Ge": 39.0, "Sb": 27.0, "Te": 34.0}, "method": "One cell of this glass, which learned potentials quenched from the melt and DFT then relaxed. One cell's values scatter about the glass's. The melts were cooled under a load, which was chosen to bring six trial glasses near their measured densities. So fast a quench leaves more disorder than a real glass has, and the composition may really crystallise or unmix. VASP then calculated the cells in r²SCAN+rVV10 at one k-point, without spin. A cell counts as relaxed if no force is over 0.15 eV/Å. A learned potential proposes how the ions follow a strain or a field, and directions in which it slides are pinned. That can leave one cell's modulus a fifth too high. The moduli are Voigt's averages, an upper bound. Neighbours are counted within 0.4 Å of the sum of their covalent radii but not across four-membered rings, and their means are over the atoms. The mean bond length averages each kind of bond's median. The formation energy is from the elements' crystals and molecules, whose runs had their own cutoff and k-meshes, with no correction. The electrons' responses are plain r²SCAN's. The spectrum is of independent electrons on a finer mesh, with the empty bands raised by HSE06's shift. Tauc's line is fitted where α is 100,000 to 400,000 per cm. The index is at 1550 nm, from that spectrum alone. The index leaves out the defects' absorption, below the Tauc gap or under 0.25 eV in r²SCAN. A nearly gapless cell's index can be a fifth from the others'.", "check_against_measurements": {"summary": "Against measurements on chalcogenide films and glasses, this method's mean error, and its root-mean-square error in a change, were: density 3% low and 4% (32 cases, and 1 with no value); Young's modulus 14% low and 20% (32 cases); index 7% high and 11% (18 cases); dielectric constant κ 4% high and 24% (8 cases, and 2 with no value); Tauc gap 22% low and 29% (27 cases). Over amorphous materials of all sorts, they were 1% high and 2% for 50 bond lengths, and 1% high and 13% for 53 coordination numbers. Between like materials the Tauc gap did no better than predicting no change. There were too few cases to judge dielectric constant κ. No formation energy or thermal conductivity was compared.", "properties": {"density": {"bar": "met", "least_change_taken_as_resolved": "10%"}, "Young's modulus": {"bar": "missed, with an error in a change of 20%, against a bar of 13% and 44% for predicting no change", "least_change_taken_as_resolved": "22%"}, "refractive index": {"bar": "missed, with an error in a change of 11%, against a bar of 3.5% and 22% for predicting no change", "least_change_taken_as_resolved": "13%"}, "mean bond length": {"bar": "missed, with an error in a change of 2.7% among films, against a bar of 2% and 22% for predicting no change", "least_change_taken_as_resolved": "4%"}, "mean coordination number": {"bar": "missed, with an error in a change of 13% (15% among films), against a bar of 10% and 69% for predicting no change", "least_change_taken_as_resolved": "17%"}}, "failed": {"Tauc gap, between like materials": "an error in a change of 29%, against a bar of 9% and 24% for predicting no change"}}, "atoms_in_the_cell": {"Ge": 38, "Sb": 26, "Te": 33}, "density_g_per_cm3": 5.682, "youngs_modulus_gpa": 36.455, "mean_coordination": 3.196, "mean_bond_length_angstrom": 2.71, "formation_energy_ev_per_atom": 0.089, "refractive_index": 5.243, "bulk_modulus_gpa": 24.619, "shear_modulus_gpa": 14.544, "hse06_gap_between_levels_at_gamma_ev": 0.548, "failures": ["It gave no response to a field. Its gap in r²SCAN is under 0.25 eV, which is too narrow for a finite field."], "structure_from_the_learned_potential": {"cubic_cell_side_angstrom": 14.337, "positions_angstrom": {"Ge": [[10.491, 2.755, 14.298], [12.307, 4.579, 0.128], [9.151, 8.424, 7.17], [0.444, 10.974, 10.263], [6.597, 1.394, 12.646], [12.377, 9.361, 13.355], [6.664, 13.325, 1.843], [2.934, 13.72, 8.609], [4.63, 2.287, 5.897], [9.663, 6.659, 5.469], [6.11, 8.559, 9.964], [3.067, 12.599, 4.22], [3.522, 6.733, 6.785], [5.198, 12.877, 5.569], [11.773, 1.155, 12.884], [3.041, 4.702, 3.371], [1.216, 2.741, 12.62], [8.69, 10.707, 6.254], [3.689, 8.083, 12.47], [4.265, 10.034, 10.892], [7.384, 2.678, 2.145], [1.851, 0.462, 11.875], [0.478, 12.719, 12.071], [10.846, 3.609, 3.923], [11.201, 9.519, 2.854], [6.579, 3.112, 4.509], [9.452, 7.802, 3.262], [1.136, 0.83, 9.521], [10.133, 9.531, 9.179], [12.684, 13.229, 13.187], [12.294, 2.01, 10.628], [4.87, 0.253, 7.275], [0.211, 8.297, 7.228], [13.991, 8.873, 11.497], [6.088, 1.111, 0.769], [6.975, 7.521, 7.835], [2.811, 5.678, 0.966], [11.965, 8.096, 10.183]], "Sb": [[4.645, 4.383, 7.558], [2.649, 13.558, 0.548], [7.243, 4.934, 8.562], [1.021, 8.647, 3.212], [7.553, 9.78, 0.068], [1.111, 3.301, 8.556], [5.491, 8.181, 5.698], [3.56, 3.74, 13.543], [13.954, 11.773, 5.37], [8.575, 4.091, 6.09], [13.983, 4.081, 10.891], [2.762, 10.95, 8.849], [12.286, 6.041, 5.349], [8.881, 12.29, 0.682], [1.363, 6.784, 11.924], [13.449, 10.26, 1.246], [12.473, 12.917, 1.462], [9.704, 11.555, 3.788], [7.413, 12.531, 9.988], [3.677, 1.913, 1.441], [4.376, 0.208, 11.032], [10.026, 1.674, 7.153], [7.147, 4.997, 0.797], [12.935, 8.842, 4.756], [9.814, 5.923, 1.428], [9.998, 8.028, 13.789]], "Te": [[4.198, 7.921, 0.731], [0.437, 6.599, 0.29], [1.445, 13.941, 6.219], [2.313, 2.431, 4.766], [8.2, 9.766, 11.033], [13.303, 10.627, 8.051], [13.092, 4.485, 2.713], [10.347, 6.432, 11.44], [2.418, 10.178, 5.243], [8.358, 3.595, 12.927], [1.504, 10.858, 13.637], [12.779, 6.477, 8.277], [6.119, 10.911, 7.113], [11.528, 13.358, 5.014], [2.373, 7.637, 8.95], [13.808, 2.131, 0.117], [9.804, 1.512, 2.229], [9.892, 12.08, 8.271], [7.224, 9.143, 2.867], [13.01, 14.316, 9.139], [7.216, 14.003, 4.369], [6.96, 0.939, 8.631], [5.65, 6.54, 11.536], [10.108, 3.024, 9.637], [3.571, 3.476, 9.962], [0.69, 13.596, 2.608], [5.184, 12.071, 12.303], [5.55, 5.533, 3.906], [11.208, 11.372, 12.12], [8.59, 13.928, 12.306], [12.377, 2.546, 5.856], [4.594, 11.709, 1.784], [1.6, 6.272, 5.032]]}}, "structure_relaxed_by_dft": {"cubic_cell_side_angstrom": 14.362, "positions_angstrom": {"Ge": [[10.657, 2.85, 14.28], [12.743, 4.517, 14.32], [8.982, 8.57, 7.124], [0.508, 11.021, 10.153], [6.761, 1.654, 12.496], [12.562, 9.45, 13.355], [6.725, 13.333, 1.802], [3.059, 13.875, 8.937], [4.396, 2.192, 5.678], [9.774, 6.695, 5.713], [6.036, 8.553, 9.908], [2.981, 12.742, 4.331], [3.454, 6.679, 6.731], [5.089, 12.898, 5.755], [11.048, 0.95, 12.638], [3.27, 4.506, 3.331], [1.193, 2.604, 12.914], [8.464, 10.909, 6.203], [3.639, 8.074, 12.429], [4.164, 10.064, 10.816], [7.307, 2.612, 2.244], [1.695, 0.442, 11.875], [0.298, 12.752, 11.971], [10.801, 3.658, 3.818], [11.299, 9.218, 2.616], [6.767, 2.249, 4.716], [9.517, 7.63, 3.44], [1.036, 0.869, 9.503], [10.054, 9.47, 9.16], [12.553, 13.362, 13.114], [12.128, 1.994, 10.695], [4.691, 0.379, 7.312], [0.224, 8.262, 7.214], [14.053, 8.994, 11.425], [6.243, 1.119, 0.614], [6.89, 7.495, 7.797], [2.823, 5.604, 0.928], [11.944, 8.221, 10.254]], "Sb": [[4.621, 4.325, 7.337], [2.793, 13.519, 0.47], [7.171, 4.886, 8.471], [1.14, 8.515, 3.207], [7.965, 9.704, 0.282], [0.888, 3.411, 8.765], [5.412, 8.037, 5.547], [3.62, 3.605, 13.535], [13.958, 11.833, 5.289], [8.526, 4.192, 5.963], [13.898, 3.97, 11.294], [2.815, 11.19, 8.734], [12.389, 6.087, 5.492], [9.152, 12.274, 1.048], [1.288, 6.823, 11.751], [13.748, 10.348, 1.181], [12.604, 12.942, 1.364], [9.948, 11.286, 3.736], [7.474, 12.576, 9.75], [3.834, 1.855, 1.496], [4.287, 0.272, 11.233], [10.076, 1.976, 7.171], [7.03, 5.01, 1.001], [12.992, 8.795, 4.655], [9.719, 5.649, 1.703], [10.402, 7.978, 14.293]], "Te": [[4.127, 7.888, 0.655], [0.456, 6.598, 0.135], [1.261, 13.829, 6.331], [1.958, 2.488, 4.866], [8.163, 9.736, 10.985], [13.326, 10.589, 7.989], [12.994, 4.85, 2.773], [10.489, 6.592, 11.707], [2.403, 10.214, 5.163], [8.41, 3.843, 13.073], [1.528, 10.98, 13.559], [12.862, 6.52, 8.442], [5.965, 11.103, 7.529], [11.577, 13.397, 4.792], [2.42, 7.762, 8.879], [14.071, 2.252, 0.643], [9.837, 1.59, 2.172], [10.03, 12.015, 8.247], [7.336, 9.079, 2.992], [12.897, 0.091, 9.076], [7.181, 13.903, 4.441], [6.878, 0.947, 8.635], [5.589, 6.526, 11.506], [10.402, 3.542, 9.461], [3.475, 3.665, 9.834], [0.811, 13.634, 2.54], [5.26, 12.111, 12.166], [5.756, 5.61, 4.144], [11.112, 11.359, 12.265], [8.714, 14.081, 12.252], [12.429, 2.532, 5.673], [4.614, 11.755, 1.812], [1.621, 6.083, 4.91]]}}, "run_times": ["melt and quench on a learned NEP in LAMMPS, and an anneal on PET-MAD-S 1.6, 6 runs (97 to 103 atoms): 801 to 1,514 s each on 4 vCPUs (AMD EPYC, Intel Xeon).", "r²SCAN+rVV10 relaxation in VASP, 6 runs (97 to 103 atoms): 591 to 2,098 s each on 16 vCPUs (AMD EPYC).", "a step, with no result, 4 runs: 130 to 212 s each on 16 vCPUs (AMD EPYC, Intel Xeon).", "r²SCAN+rVV10 elastic constants in VASP, 6 runs (97 to 103 atoms): 706 to 1,832 s each on 16 vCPUs (AMD EPYC, Intel Xeon).", "HSE06 levels in VASP, 4 runs (97 to 103 atoms): 156 to 372 s each on 16 vCPUs (AMD EPYC).", "r²SCAN optical spectrum in VASP, 4 runs (97 to 103 atoms): 479 to 891 s each on 16 vCPUs (AMD EPYC)."]}